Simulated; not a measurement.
{"formula": "LaCrPoO6", "space_group": "P-31c", "property": "relaxed structure and formation energy", "method": {"name": "r²SCAN", "program": "our DFT code", "known_error": "On oxides and halides in our tests, it missed measured formation enthalpies by 0.07 eV per atom and volumes by 1% on average."}, "notes": ["DFT took every step of the relaxation. No distortion of lower symmetry was looked for, except any that an order of spins or orbitals brings, so the crystal may be unstable against one.", "The values with spin–orbit coupling rest on a further run, with no atom moved and the spins started along c. All the others leave it out. In our tests on six compounds, our DFT code and VASP differed by 0.01 eV per atom on average in the coupling's effect on the formation energy.", "The hull is built from a list of measured and predicted phases of these elements, in the same method. Most of those were relaxed by a learned potential and then loosely by DFT, which in a few left the potential's cell as it was.", "In our tests the cohesive energies of 22 transition metals missed by 0.4 eV per atom on average, and a compound carries its elements' errors in proportion.", "Without spin–orbit coupling, which lowers free atoms of Tl, Pb, Bi and Po, the cohesive energy is too high.", "The density takes Po's mass number as 209.", "Our list of phases has no other structure of this formula, so none was compared.", "Nearly all the compounds of Po from which the hull is built are copies of like elements' compounds, so a missing competing phase is likelier than usual.", "Polonium has no stable isotope, so this crystal is radioactive.", "Its gap is called direct or indirect in the zone of the magnetic cell, which is twice as large as the crystal's primitive cell and folds its bands.", "r²SCAN can choose the wrong magnetic order, or give one to a crystal that really has none."], "caution": "Some of these results are doubtful; see the notes after them.", "structure": {"cell": {"a": 5.303, "c": 10.411}, "sites": [["La", "2b", 0, 0, 0], ["Cr", "2c", "1/3", "2/3", 0.25], ["Po", "2d", "2/3", "1/3", 0.25], ["O", "12i", -0.0174, 0.3584, 0.6434]], "relaxed_in": "r²SCAN", "before_relaxation": {"source": "a guess, made by putting other elements into another crystal's structure, with its cell estimated from like compounds, by learned potentials and a fit to DFT's volumes", "space_group": "P-31c", "cell": {"a": 5.391, "c": 10.017}, "sites": [["La", "2b", 0, 0, 0], ["Cr", "2c", "1/3", "2/3", 0.25], ["Po", "2d", "2/3", "1/3", 0.25], ["O", "12i", 0.0088, 0.3756, 0.6459]]}}, "values": {"formation_energy_eV_per_atom": -2.115, "energy_above_hull_meV_per_atom": 137, "cohesive_energy_eV_per_atom": 5.07, "band_gap_eV": 0.82, "gap_is_direct": false, "least_direct_gap_eV": 0.86, "density_g_per_cm3": 6.5, "volume_Å3_per_atom": 14.09, "magnetic_order": "antiferromagnetic", "kind_of_order_is_decided_in_this_method": true, "net_moment_μB_per_formula_unit": 0.0, "formation_energy_with_spin_orbit_eV_per_atom": -2.035, "band_gap_with_spin_orbit_eV": 0.85, "dimensions_of_bonding": 3, "is_polar": false, "nearest_neighbours_Å": {"Cr–O": 1.96, "Po–O": 2.08, "La–O": 2.45}, "neighbours": {"La": "6 O at 2.45 Å [LaO₆ octahedron, angles 87 to 93°]", "Cr": "6 O at 1.96 Å [CrO₆ octahedron, angles 84 to 94°]", "Po": "6 O at 2.08 Å [PoO₆ octahedron, angles 78 to 94°]", "O": "1 Cr at 1.96 Å, 1 Po at 2.08 Å (Cr–O–Po 99°) and 1 La at 2.45 Å"}, "shortest_distances_of_other_pairs_Å": {"Cr–Po": 3.06}, "lowest_mixture_of_other_formulas": [{"formula": "LaCrO4", "space_group": "P2_1/c", "share_of_atoms": 0.667, "formation_energy_eV_per_atom": -2.834, "structure_is_from": "the Materials Project"}, {"formula": "PoO2", "space_group": "Pbca", "share_of_atoms": 0.333, "formation_energy_eV_per_atom": -1.09, "structure_is_by_analogy": true}], "energy_above_that_mixture_meV_per_atom": 137}, "notes_on_the_results": {"notes": ["Through its 6 O, La shares corners with 6 Cr and 6 Po. Through its 6 O, Cr shares edges with 3 Po, and corners with 6 La. Through its 6 O, Po shares edges with 3 Cr, and corners with 6 La.", "The formation energy is relative to double hcp La, antiferromagnetic bcc Cr, simple cubic Po and O₂ molecules.", "The PoO₂ in the mixture lies 73 meV per atom below a measured form, which is in space group Fm-3m (COD 1534201).", "The relaxed crystal is itself among the listed phases, one built by analogy with a form of LaCrTeO₆.", "A non-collinear magnetic order, of which none was calculated, is likely to be lower.", "Spin–orbit coupling changes the gap by at most a third, and on average narrows the direct gaps by under a third of the least one, so the bands are taken not to be inverted by it. Its band edges weren't searched for again with spin–orbit coupling, so its gap with that may be too wide.", "Without a U, the gap in r²SCAN of a compound with moments on an open d shell can be several times too narrow."]}, "run_times": {"relaxation_and_ground_state": ["Our DFT code, r²SCAN single point, 6 runs (18 atoms): from 11 s (75 k-points, light settings) to 38 s (48 k-points, spin-polarised) on 4 vCPUs (Intel Xeon), summing to 2.7 min.", "Our DFT code, r²SCAN single point, 10 runs (spin-polarised): from 8 s (36 atoms, 48 k-points, light settings) to 82 s (36 atoms, 54 k-points, light settings) on 16 vCPUs, summing to 5.6 min.", "Our DFT code, r²SCAN relaxation, 5 runs: from 19 s (18 atoms, 196 k-points, 2 steps) to 68 s (36 atoms, 54 k-points, spin-polarised, 6 steps) on 16 vCPUs, summing to 3.3 min.", "Our DFT code, r²SCAN single point with band energies, 4 runs (36 atoms, spin-polarised): from 16 s (24 k-points, bands at 12 k-points) to 3.0 min (72 k-points, bands at 93 k-points) on 16 vCPUs, summing to 7.2 min.", "Our DFT code, r²SCAN+SOC single point with band energies (36 atoms, 24 k-points, bands at 12 k-points): 3.6 min on 16 vCPUs (AMD EPYC).", "Together these used 5.4 vCPU-hours."]}}